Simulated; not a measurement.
{"formula": "HgV2O2F8", "space_group": "P-1", "property": "electric field gradients and quadrupole couplings", "method": {"name": "r²SCAN+rVV10", "program": "dft", "known_error": "These runs use's own PAW data, which differ from the ground state's."}, "notes": ["The gradients are for atoms at rest. Vzz is the tensor's principal value of largest size. A coupling is the size of eQVzz/h, for the isotope's tabulated quadrupole moment Q (Stone, IAEA, INDC(NDS)-0833, 2021). A site's number counts its element's sites in the structure's order.", "Spin–orbit coupling is left out, which can move the gradients at and beside Hg. In our tests it moved some heavy elements' by next to nothing, and Bi's in Bi₂Se₃ by over half.", "We haven't compared a gradient at Hg with measurement, so the known error doesn't cover it.", "The remaining notes are on the crystal's structure and ground state.", "In our tests on thirteen oxides of pentavalent V, the gap in r²SCAN was from 13% narrower than the measured one to 30% wider, and more often wider."], "caution": "The crystal's structure or ground state is in some doubt; see the notes after the results.", "structure": {"cell": {"a": 4.799, "b": 5.262, "c": 7.022, "alpha": 73.91, "beta": 73.34, "gamma": 87.93}, "sites": [["Hg", "1a", 0, 0, 0], ["V", "2i", 0.3522, 0.3468, 0.2581], ["O", "2i", 0.3918, 0.2758, 0.478], ["F", "2i", 0.0298, 0.1574, 0.2873], ["F", "2i", 0.1484, 0.6407, 0.2493], ["F", "2i", 0.3199, 0.4443, 0.9093], ["F", "2i", 0.4493, 0.9237, 0.8419]], "relaxed_in": "r²SCAN+rVV10", "starting_structure": "a guess, made by putting other elements into another crystal's structure, and relaxing or resizing it with learned potentials"}, "values": {"sites": {"Hg": {"Vzz_1e21_V_per_m2": -18.6, "asymmetry": 0.8, "Vzz_axis": "towards a neighbouring F", "isotope": "201Hg", "quadrupole_coupling_size_MHz": 175, "highest_NQR_line_MHz": 96.1}, "V": {"Vzz_1e21_V_per_m2": -2.7, "asymmetry": 0.36, "isotope": "51V", "quadrupole_coupling_size_MHz": 3.4, "highest_NQR_line_MHz": 0.718}, "O": {"Vzz_1e21_V_per_m2": -1.9, "asymmetry": 0.12, "isotope": "17O", "quadrupole_coupling_size_MHz": 1.18, "highest_NQR_line_MHz": 0.352}, "F1": {"Vzz_1e21_V_per_m2": 8.12, "asymmetry": 0.54}, "F2": {"Vzz_1e21_V_per_m2": 9.41, "asymmetry": 0.2}, "F3": {"Vzz_1e21_V_per_m2": 8.64, "asymmetry": 0.26}, "F4": {"Vzz_1e21_V_per_m2": 12.7, "asymmetry": 0.42}}}, "ground_state": {"method": "r²SCAN+rVV10", "program": "dft", "energy_above_hull_meV_per_atom": 0, "magnetic_order": "none"}, "notes_on_the_results": {"notes": ["The remaining notes are on the crystal's structure and ground state.", "The crystal's relaxation moved far from the starting structure."]}, "run_times": {"this_property": ["r²SCAN+rVV10 single point with electric field gradients (13 atoms, 240 k-points): 56 s on 4 vCPUs (Intel Xeon)."]}}